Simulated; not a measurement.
{"formula": "Mg14CrVO16", "space_group": "Pmmm", "property": "band gap", "method": {"name": "HSE06, without phonons or spin–orbit coupling", "program": "dft", "known_error": "In our tests on 44 magnetic insulators of 3d metals, HSE06 missed the measured gap, mostly an edge of absorption, by 0.7 eV on average, and was usually too wide."}, "notes": ["HSE06 can hold up moments and open a false gap in a compound that is really a metal, as many with one d electron or a mixed valence are.", "The remaining notes are on the crystal's structure and ground state.", "r²SCAN+U can choose the wrong magnetic order, or give one to a crystal that really has none."], "caution": "The crystal's structure or ground state is in some doubt; see the notes after the results.", "values": {"band_gap_eV": 2.44, "gap_type": null, "least_direct_gap_eV": null, "sizes_of_the_largest_moments_within_atomic_spheres_μB": {"Cr": 3.16, "V": 2.14}}, "structure": {"cell": {"a": 4.22, "b": 8.384, "c": 8.556}, "sites": [["Mg", "1a", 0, 0, 0], ["Mg", "1c", 0, 0, 0.5], ["Mg", "2o", 0.5, 0.2502, 0], ["Mg", "2p", 0.5, 0.2493, 0.5], ["Mg", "2s", 0.5, 0, 0.2501], ["Mg", "2t", 0.5, 0.5, 0.252], ["Mg", "4u", 0, 0.2507, 0.2517], ["Cr", "1e", 0, 0.5, 0], ["V", "1g", 0, 0.5, 0.5], ["O", "1b", 0.5, 0, 0], ["O", "1d", 0.5, 0, 0.5], ["O", "1f", 0.5, 0.5, 0], ["O", "1h", 0.5, 0.5, 0.5], ["O", "2m", 0, 0.2508, 0], ["O", "2n", 0, 0.2432, 0.5], ["O", "2q", 0, 0, 0.248], ["O", "2r", 0, 0.5, 0.2574], ["O", "4v", 0.5, 0.2503, 0.2496]], "relaxed_in": "r²SCAN+U (U = 1 eV on Cr and 1 eV on V)", "starting_structure": "a calculated one from the Materials Project"}, "ground_state": {"method": "r²SCAN+U", "program": "dft", "energy_above_hull_meV_per_atom": 46, "band_gap_eV": 1.2, "magnetic_order": "antiferromagnetic"}, "notes_on_the_results": {"notes": ["Whether the gap is direct is left open, since the calculated cell, of 64 atoms, is nearly 32 copies of a smaller one, whose bands it folds together.", "The remaining notes are on the crystal's structure and ground state.", "The lowest calculated mixture of competing phases rests on the fitted energy of Cr, with which that metal's compounds are usually off by 0.1 eV for each of its atoms, and seldom by over 0.3. Alloys and other metal-rich compounds of Cr are left out in r²SCAN+U, and one of them might lower the mixture."]}, "run_times": {"this_property": ["HSE06 single point with band energies (64 atoms, 12 k-points, bands at 3 k-points, spin-polarised): 68 s on 32 vCPUs (AMD EPYC)."]}}